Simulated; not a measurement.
{"formula": "ScMg2Pd5", "space_group": "I4/mmm", "property": "relaxed structure and formation energy", "method": {"name": "r²SCAN", "program": "dft", "known_error": "On alloys and other crystals with few anions or none in our tests, it missed measured formation enthalpies by 0.05 eV per atom and volumes by 1.5% on average. Its competing phases and elements may have used any of our builds. Put on one zero, their energies agreed within 0.13 meV per atom in nine of ten, but about one magnetic run in fifty ended in another state."}, "notes": ["A learned potential took the relaxation's first steps, and DFT finished it. No distortion of lower symmetry was looked for, except any that an order of spins or orbitals brings, so the crystal may be unstable against one.", "The hull is built from a list of measured and predicted phases of these elements, in the same method. Most of those were relaxed by a learned potential and then loosely by DFT, which in a few left the potential's cell as it was.", "In our tests the cohesive energies of 22 transition metals missed by 0.4 eV per atom on average, and a compound carries its elements' errors in proportion.", "The states at the Fermi level are averaged over about 0.1 eV.", "A label such as Pd1 counts that element's sites, in the structure's order.", "The formation energy is relative to hcp Sc (ferromagnetic in r²SCAN, unlike the real metal; the moments lower that metal by about 40 meV per Sc atom), hcp Mg and fcc Pd (ferromagnetic in r²SCAN, unlike the real metal; the moments lower that metal by about 10 meV per Pd atom).", "Our list of phases has no other structure of this formula, so none was compared."], "structure": {"cell": {"a": 4.14, "c": 14.631}, "sites": [["Sc", "2a", 0, 0, 0], ["Mg", "4e", 0, 0, 0.2514], ["Pd", "2b", 0, 0, 0.5], ["Pd", "8g", 0, 0.5, 0.1305]], "relaxed_in": "r²SCAN", "before_relaxation": {"source": "a calculated one from the Alexandria database", "space_group": "I4/mmm", "cell": {"a": 4.16, "c": 14.874}, "sites": [["Sc", "2a", 0, 0, 0], ["Mg", "4e", 0, 0, 0.2514], ["Pd", "2b", 0, 0, 0.5], ["Pd", "8g", 0, 0.5, 0.1306]]}}, "values": {"formation_energy_eV_per_atom": -0.759, "energy_above_hull_meV_per_atom": 33, "cohesive_energy_eV_per_atom": 4.25, "band_gap_eV": 0.0, "states_at_fermi_level_per_eV_per_atom": 0.32, "unenhanced_sommerfeld_coefficient_mJ_per_K2_per_mol_of_atoms": 0.74, "density_g_per_cm3": 8.29, "volume_Å3_per_atom": 15.67, "magnetic_order": "none", "dimensions_of_bonding": 3, "is_polar": false, "nearest_neighbours_Å": {"Mg–Pd": 2.7, "Pd–Pd": 2.82, "Sc–Pd": 2.82}, "neighbours": {"Sc": "12 Pd (8 at 2.82 and 4 at 2.93 Å) [cuboctahedron]", "Mg": "8 Pd (4 at 2.70 and 4 at 2.72 Å) and 4 Mg at 2.93 Å [cuboctahedron]", "Pd1": "8 Pd at 2.82 Å and 4 Sc at 2.93 Å [cuboctahedron]", "Pd2": "4 Mg (2 at 2.70 and 2 at 2.72 Å), 2 Sc at 2.82 Å and 6 Pd (2 at 2.82 and 4 at 2.93 Å) [cuboctahedron]"}, "shortest_distances_of_other_pairs_Å": {"Sc–Mg": 3.68}, "lowest_mixture_of_other_formulas": [{"formula": "MgPd", "space_group": "Pm-3m", "share_of_atoms": 0.5, "formation_energy_eV_per_atom": -0.717, "structure_is_from": "the Materials Project"}, {"formula": "ScPd3", "space_group": "Pm-3m", "share_of_atoms": 0.5, "formation_energy_eV_per_atom": -0.867, "structure_is_from": "the Materials Project"}], "energy_above_that_mixture_meV_per_atom": 33}, "notes_on_the_results": {"notes": ["No lower state came from starting with parallel spins."]}, "run_times": {"relaxation_and_ground_state": ["The learned potential PET-MAD, first guess at the structure, which DFT may not use (8 atoms): 13 s on 4 vCPUs (AMD EPYC).", "r²SCAN single point, 5 runs (8 atoms): from 7 s (243 k-points, light settings) to 16 s (800 k-points) on 4 vCPUs (AMD EPYC), summing to 52 s.", "r²SCAN relaxation (8 atoms, 400 k-points, 6 steps): 21 s on 4 vCPUs (AMD EPYC).", "r²SCAN relaxation (8 atoms, 800 k-points, 5 steps): 11 s on 16 vCPUs (Intel Xeon).", "r²SCAN single point with band energies (8 atoms, 400 k-points, bands at 172 k-points): 25 s on 4 vCPUs (AMD EPYC).", "Together these used 10 vCPU-minutes."]}}